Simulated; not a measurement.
{"title": "Co-reactant's ligand exchange, on hydroxylated hexagonal La₂O₃(0001), with 10.0 OH per nm²: first AlCl₃ monomer binds at O–H and loses Cl as HCl; and in this step H₂O replaces the grafted group's Cl with OH, releasing HCl", "sort": "co-reactant's ligand exchange", "process": "Steps of this sort occur in a co-reactant's half-cycle of atomic layer deposition. These molecules and this surface are one of many combinations that were calculated for comparison, and need not be a working process.", "equation": "O–AlCl₂* + H₂O → O–AlCl(OH)* + HCl", "notation": "A star marks what is bound to the surface. The atoms before a grafted atom count the surface's hydrogens that its ligands have taken, and it may be bonded to more.", "surface": "hydroxylated hexagonal La₂O₃(0001), with 10.0 OH per nm², carrying the product of O–H* + AlCl₃ → O–AlCl₂* + HCl. Its Al atom is bonded to one O and one OH of the face's own", "molecules": ["AlCl₃, aluminium trichloride", "H₂O, water", "HCl, hydrogen chloride"], "series": [{"series": "on several surfaces: first AlCl₃ monomer binds at X–H and loses Cl as HCl; and in this step H₂O replaces the grafted group's Cl with OH, releasing HCl", "what_changes": "the surface", "here": "hydroxylated hexagonal La₂O₃(0001), with 10.0 OH per nm²"}, {"series": "on hydroxylated hexagonal La₂O₃(0001), with 10.0 OH per nm²: first AlL₃ binds at O–H and loses L as HL; and in this step H₂O replaces the grafted group's L with OH, releasing HL", "what_changes": "the ligand L", "here": "Cl"}], "method": {"slab": "The slab was cut from the bulk crystal, with 2 layers of five planes, of which the lowest is held. Water was split on it, at places that were sought with the learned potential PET-MAD and ranked in r²SCAN+rVV10. Its top layer is an oxyhydroxide, with one OH in twelve buried. Its back is bare and relaxed. The cell has r²SCAN+rVV10's own lattice constants. The ending has many forms. This is the lowest that a search found in this cell, and an adsorbate may bring about a lower one. For this record DFT relaxed all but the 45 held atoms of the slab's 110 (AlLa₃₆H₁₁O₆₀Cl₂), in a periodic cell of 11.79 by 11.79 Å at 120° (1.20 nm²) that is 27.5 Å high.", "dft": "Plane-wave PAW DFT in our DFT code, with a cutoff of 540 eV (around which the plane waves fade out), the Γ point alone, Gaussian smearing of 0.01 eV and a dipole correction. Each gas is one molecule in a box, at the same cutoff. Structures were converged on r²SCAN+rVV10's own forces, to 0.03 eV/Å unless a doubt says otherwise, by our optimiser, in which a learned potential only chooses the next point. Each energy is then a single point with a search for lower electronic states, magnetic ones included. The values in HSE06-D3(BJ), rev-vdW-DF2, RPBE and ωB97M-V are such single points on r²SCAN+rVV10's structures, and not those methods' own minima or saddles. RPBE has no dispersion term, so can put a state that dispersion binds, as it does a large adsorbed molecule, far too high.", "search": "Paths were searched with the potential PET-MAD (PET-MAD-S 1.6, learned from r²SCAN without spin), with D3(BJ) added. From 8 choices of reacting atoms it relaxed 275 poses with the bonds half made, tried to climb from 47 of them to saddles, and drove the bonds from 20 other starts, and found 17 paths, repeats included. The choices were of these sorts: at the grafted Al, with the molecule's hydrogen going straight to the Cl; at the grafted Al, with the molecule's proton passed on by an OH bonded to three La; at the grafted Al, with the molecule's proton passed on by an OH bonded to one Al and two La. A second learned potential made 154 further searches for saddles and relaxed 200 poses of the adsorbed gas. 5 of the lowest paths were then tried in DFT. The record gives one that runs downhill from the gas if there is one, and otherwise the lowest, preferring those without side reactions. Each saddle has a negative curvature in DFT, and was followed down on both sides. A lower path, or another reaction altogether, may exist. Any barrier between the gas and the path's start wasn't searched for in DFT.", "zero_point_terms": "They are harmonic, from the vibrations of 9 atoms at and around the reacting bonds, with all the others held. Each is for r²SCAN+rVV10's own states, and needn't suit a method whose value is between others.", "warnings": "The optimiser's points go through the program's interface for dynamics, which can warn of a trajectory's energy whenever the search jumps to an unrelated structure. A real change of electronic state at a given structure shows against its single point, and is then listed as a doubt."}, "known_errors": ["This sort of step missed our check against measurements. Against 4 measured apparent activation energies, of silanes with silica's OH and of water with Al–CH₃, with zero-point terms added, r²SCAN+rVV10 was off by 0.27 eV on average (31% of their mean size), and too low in 2. On the same structures the error was 0.26 eV (30%) in HSE06-D3(BJ), 0.28 eV (33%) in rev-vdW-DF2, 0.48 eV (56%) in RPBE. Of 5 differences over 0.3 eV between those cases, r²SCAN+rVV10 had the right sign in 3, and was off by 0.45 eV (55%) on average. One reference was measured in supercritical CO₂, and one is our slope through two measured rates. No barrier of a metal precursor, or on a nitride, was checked. As a rough test of energies, one molecule's ligand exchanges in r²SCAN+rVV10 released this share of a whole cycle's measured heat, which includes the film's condensation: 72% for Al₂O₃.", "In 97 random steps of this kind, searched with one potential, a second search with twice the tries found a path more than 0.1 eV lower, or one with no barrier, in 16, where barriers averaged 0.9 eV. Three slower ones hadn't ended, and neither search can find a mechanism that wasn't among its routes.", "On our structures, mostly of non-metals, VASP's single points repeated 133 of r²SCAN+rVV10's barriers to 0.008 eV on average (1% of their mean size), and 159 reaction energies to 0.012 eV (1%). A finer k-mesh moved such values by under 0.01 eV on average (under 1%), and by 0.17 eV at most.", "Energies are electronic ones, extrapolated to no smearing, with no zero-point, thermal or entropy terms and no spin–orbit coupling. They hold for this slab and coverage, and the slab's size wasn't varied for this case."], "doubts": ["Some of these results are doubtful; see the notes after them."], "reacting_bonds": {"site_and_mechanism": "at the grafted Al, with the molecule's hydrogen going straight to the Cl", "bonds_to_form": ["H112–Cl109", "Al108–O111"], "bonds_to_break": ["O111–H112"], "bonds_free_to_break_or_stay": ["Al108–Cl109"]}, "outcome": "Two saddles were found on the path. The path's end lies 0.09 eV above saddle 2, so the whole step needs more than its barrier. The path's largest rise is from intermediate 2 to the products apart.", "values": [{"quantity": "barrier, for a part of the step", "definition": "The energy of saddle 2 less that of the adsorbed complex. It's the path's largest rise from a minimum to a later saddle. The path itself starts 0.33 eV above the latter, and no barrier between those two was calculated.", "eV": {"r²SCAN+rVV10": 0.94, "HSE06-D3(BJ)": 0.96, "rev-vdW-DF2": 0.84, "RPBE": 0.73, "ωB97M-V": 0.9}, "agreement": "The slab's 4 methods with dispersion span 0.12 eV, or 13% of r²SCAN+rVV10's value.", "zero_point_term_to_add_eV": {"r²SCAN+rVV10": -0.12}}, {"quantity": "saddle's energy from the gas, for a part of the step", "definition": "The energy of saddle 2 less that of the reactants apart. It's negative where the saddle lies below the gas's level.", "eV": {"r²SCAN+rVV10": 0.04, "HSE06-D3(BJ)": 0.13, "rev-vdW-DF2": 0.08, "RPBE": 0.46, "ωB97M-V": 0.08}, "agreement": "The slab's 4 methods with dispersion agree on the sign, and span 0.09 eV. RPBE, without dispersion, has the same sign as r²SCAN+rVV10.", "zero_point_term_to_add_eV": {"r²SCAN+rVV10": -0.03}}, {"quantity": "largest rise, with further reactions", "definition": "Each method's own largest rise from one state to a later one, between the reactants and the products, among the states that it calculated. In r²SCAN+rVV10 it's from intermediate 2 to the products apart. It isn't that of the equation as written, since other bonds have changed too (in intermediate 2, O100–H112 formed).", "eV": {"r²SCAN+rVV10": 1.91, "HSE06-D3(BJ)": 2.01, "rev-vdW-DF2": 1.72, "RPBE": 1.21, "ωB97M-V": 1.86}, "agreement": "The slab's 4 methods with dispersion span 0.29 eV, or 15% of r²SCAN+rVV10's value.", "zero_point_term_to_add_eV": {"r²SCAN+rVV10": -0.15}}, {"quantity": "adsorption energy", "definition": "The energy of the adsorbed complex less that of the reactants apart. It's negative where the gas binds, before it reacts. Only places near the reacting sites were searched.", "eV": {"r²SCAN+rVV10": -0.9, "HSE06-D3(BJ)": -0.84, "rev-vdW-DF2": -0.77, "RPBE": -0.27, "ωB97M-V": -0.82}, "agreement": "The slab's 4 methods with dispersion agree on the sign, and span 0.13 eV, or 14% of r²SCAN+rVV10's value. RPBE, without dispersion, has the same sign as r²SCAN+rVV10.", "zero_point_term_to_add_eV": {"r²SCAN+rVV10": 0.08}}, {"quantity": "reaction energy", "definition": "The energy of the products apart less that of the reactants apart. It's negative where the step releases energy. The surface after was relaxed from this path's end, and may not be in its lowest form.", "eV": {"r²SCAN+rVV10": 0.43, "HSE06-D3(BJ)": 0.53, "rev-vdW-DF2": 0.39, "RPBE": 0.41, "ωB97M-V": 0.43}, "agreement": "The slab's 4 methods with dispersion agree on the sign, and span 0.14 eV, or 33% of r²SCAN+rVV10's value. RPBE, without dispersion, has the same sign as r²SCAN+rVV10.", "zero_point_term_to_add_eV": {"r²SCAN+rVV10": -0.07}}, {"quantity": "reaction energy before anything leaves", "definition": "The energy of the path's end less that of the reactants apart.", "eV": {"r²SCAN+rVV10": 0.13, "HSE06-D3(BJ)": 0.23, "rev-vdW-DF2": 0.12, "RPBE": 0.29, "ωB97M-V": 0.19}, "agreement": "The slab's 4 methods with dispersion agree on the sign, and span 0.11 eV, or 85% of r²SCAN+rVV10's value. RPBE, without dispersion, has the same sign as r²SCAN+rVV10.", "zero_point_term_to_add_eV": {"r²SCAN+rVV10": -0.02}}, {"quantity": "desorption energy of what leaves", "definition": "The energy of the products apart less that of the path's end. It includes the surface's relaxation afterwards, and no barrier to it was searched for.", "eV": {"r²SCAN+rVV10": 0.29, "HSE06-D3(BJ)": 0.3, "rev-vdW-DF2": 0.27, "RPBE": 0.12, "ωB97M-V": 0.24}, "agreement": "The slab's 4 methods with dispersion agree on the sign, and span 0.06 eV, or 21% of r²SCAN+rVV10's value. RPBE, without dispersion, has the same sign as r²SCAN+rVV10.", "zero_point_term_to_add_eV": {"r²SCAN+rVV10": -0.05}}], "notes": ["Where two minima follow each other on the path, the saddle between them wasn't located. They can differ in conformation or in bonding.", "A separate search over sites and conformers found no product of this equation alone that lies more than 0.05 eV below this path's.", "No rate is given, since the barrier or the vibrations that were calculated don't support one."], "states": {"about": "All of these are r²SCAN+rVV10's, unless a key names another method. An atom's number is its place in the cell, and a bonded neighbour is any atom within about 1.3 times the sum of the covalent radii, which at a saddle can be a mere contact. Energies count from the surface before the step, with any arriving gas far away. An imaginary wavenumber is from DFT's curvature along a direction that the optimiser's model gave, so its size is a lower limit. Stiff vibrations are the harmonic ones above 1300 cm⁻¹, of the atoms around the reacting bonds alone. A slab's gap and edges are those of the whole thin slab at its k-points, surface states and underside included, so they aren't the material's own. Where a molecule has no bound empty level, its LUMO is a state of its box. The dipole is the whole cell's, and is positive where its positive end is on top.", "in_order": [{"state": "the surface before the step", "is": "a minimum", "lengths_Å": {"Al108–Cl109": 2.15}, "stiff_vibrations_per_cm": [3814], "bonded_neighbours_Å": {"Al108": "O100 1.71, O93 1.79, Cl109 2.15, Cl110 2.19", "Cl109": "Al108 2.15"}, "bader_charges_e": {"Al108": 2.52, "Cl109": -0.85}, "gap_eV": {"r²SCAN+rVV10": 4.08, "HSE06-D3(BJ)": 4.82}, "band_edges_from_the_vacuum_eV": {"r²SCAN+rVV10": {"highest_filled": -5.78, "lowest_empty": -1.7}, "HSE06-D3(BJ)": {"highest_filled": -6.42, "lowest_empty": -1.6}}, "dipole_e_Å": -0.11}, {"state": "the arriving gas", "is": "a molecule of H₂O", "lengths_Å": {"O111–H112": 0.96}, "stiff_vibrations_per_cm": [1642, 3811, 3913], "bonded_neighbours_Å": {"O111": "H112 0.96, H113 0.96", "H112": "O111 0.96"}, "bader_charges_e": {"O111": -1.13, "H112": 0.57}, "homo_lumo_gap_eV": {"r²SCAN+rVV10": 7.22, "HSE06-D3(BJ)": 7.97}}, {"state": "the adsorbed complex", "is": "a minimum off the path, the lowest that was found with the gas whole, which may lie at another site", "energy_eV": -0.9, "lengths_Å": {"O111–H112": 1.03, "O111–La75": 2.74, "H112–O100": 1.54}, "stiff_vibrations_per_cm": [1688, 2558, 3777, 3834], "bonded_neighbours_Å": {"La75": "O82 2.31, O69 2.43, O70 2.46, O89 2.47, O87 2.59, O91 2.69, O111 2.74", "O100": "Al108 1.72, La80 2.50, La78 2.58", "O111": "H113 0.96, H112 1.03, La75 2.74", "H112": "O111 1.03"}, "bader_charges_e": {"La75": 2.15, "O100": -1.54, "O111": -1.26, "H112": 0.63, "sum over the atoms from the gas": -0.05}, "gap_eV": {"r²SCAN+rVV10": 4.1, "HSE06-D3(BJ)": 4.85}, "dipole_e_Å": -0.09, "other_bonds_since_the_reactants": "La75–O111 formed"}, {"state": "the path's start", "is": "a minimum", "energy_eV": -0.57, "lengths_Å": {"H112–Cl109": 2.4, "Al108–O111": 3.82, "O111–H112": 0.97, "Al108–Cl109": 2.17}}, {"state": "saddle 1", "is": "a saddle", "energy_eV": -0.11, "lengths_Å": {"H112–Cl109": 1.92, "Al108–O111": 1.95, "O111–H112": 1.01, "Al108–Cl109": 2.77}, "angles_deg": {"O111–H112–Cl109": 139, "Al108–Cl109–H112": 55, "H112–O111–Al108": 97, "Cl109–Al108–O111": 69}, "imaginary_wavenumber_per_cm": 114, "stiff_vibrations_per_cm": [1566, 2941, 3759, 3811], "bonded_neighbours_Å": {"Al108": "O100 1.70, O93 1.80, O111 1.95, Cl110 2.20, Cl109 2.77", "Cl109": "Al108 2.77", "O111": "H113 0.97, H112 1.01, Al108 1.95", "H112": "O111 1.01"}, "bader_charges_e": {"Al108": 2.54, "Cl109": -0.79, "O111": -1.31, "H112": 0.63}, "gap_eV": {"r²SCAN+rVV10": 3.93, "HSE06-D3(BJ)": 4.6}, "dipole_e_Å": 0.28}, {"state": "intermediate 1", "is": "a minimum", "energy_eV": -0.42, "lengths_Å": {"H112–Cl109": 1.67, "Al108–O111": 1.83, "O111–H112": 1.11, "Al108–Cl109": 3.81}}, {"state": "saddle 2", "is": "a saddle", "energy_eV": 0.04, "lengths_Å": {"H112–Cl109": 1.3, "Al108–O111": 1.73, "O111–H112": 2.38, "Al108–Cl109": 3.75}, "angles_deg": {"O111–H112–Cl109": 159, "Al108–Cl109–H112": 19, "H112–O111–Al108": 75, "Cl109–Al108–O111": 72}, "imaginary_wavenumber_per_cm": 301, "stiff_vibrations_per_cm": [2700, 3812, 3901], "bonded_neighbours_Å": {"Al108": "O100 1.71, O111 1.73, O93 1.78, Cl110 2.21", "Cl109": "H112 1.30", "O111": "H113 0.96, Al108 1.73", "H112": "Cl109 1.30"}, "bader_charges_e": {"Al108": 2.55, "Cl109": -0.37, "O111": -1.43, "H112": 0.35}, "gap_eV": {"r²SCAN+rVV10": 3.97, "HSE06-D3(BJ)": 4.69}, "dipole_e_Å": 0.19}, {"state": "intermediate 2", "is": "a minimum", "energy_eV": -1.48, "lengths_Å": {"H112–Cl109": 2.07, "Al108–O111": 1.71, "O111–H112": 3.37, "Al108–Cl109": 4.07}, "stiff_vibrations_per_cm": [3258, 3721, 3931], "bonded_neighbours_Å": {"Al108": "O111 1.71, O93 1.77, O100 1.78, Cl110 2.16", "Cl109": "La75 3.03", "O111": "H113 0.96, Al108 1.71", "H112": "O100 0.99"}, "bader_charges_e": {"Al108": 2.56, "Cl109": -0.77, "O111": -1.45, "H112": 0.6}, "gap_eV": {"r²SCAN+rVV10": 4.19, "HSE06-D3(BJ)": 5.08}, "dipole_e_Å": -0.18, "other_bonds_since_the_reactants": "La75–Cl109 and O100–H112 formed"}, {"state": "the path's end", "is": "a minimum", "energy_eV": 0.13, "lengths_Å": {"H112–Cl109": 1.3, "Al108–O111": 1.72, "O111–H112": 3.08, "Al108–Cl109": 4.06}, "stiff_vibrations_per_cm": [2612, 3813, 3866], "bonded_neighbours_Å": {"Al108": "O100 1.71, O111 1.72, O93 1.80, Cl110 2.24", "Cl109": "H112 1.30", "O111": "H113 0.96, Al108 1.72", "H112": "Cl109 1.30"}, "bader_charges_e": {"Al108": 2.55, "Cl109": -0.39, "O111": -1.46, "H112": 0.34}, "gap_eV": {"r²SCAN+rVV10": 4.05, "HSE06-D3(BJ)": 4.78}, "dipole_e_Å": -0.12}, {"state": "the surface after the step", "is": "a minimum", "lengths_Å": {"Al108–O111": 1.73}, "stiff_vibrations_per_cm": [3819, 3920], "bonded_neighbours_Å": {"Al108": "O100 1.72, O111 1.73, O93 1.80, Cl110 2.20", "O111": "H113 0.96, Al108 1.73"}, "bader_charges_e": {"Al108": 2.55, "O111": -1.44}, "gap_eV": {"r²SCAN+rVV10": 3.99, "HSE06-D3(BJ)": 4.69}, "band_edges_from_the_vacuum_eV": {"r²SCAN+rVV10": {"highest_filled": -5.26, "lowest_empty": -1.27}, "HSE06-D3(BJ)": {"highest_filled": -5.9, "lowest_empty": -1.2}}, "dipole_e_Å": 0.24}, {"state": "the leaving gas", "is": "a molecule of HCl", "lengths_Å": {"H112–Cl109": 1.28}, "stiff_vibrations_per_cm": [2972], "bonded_neighbours_Å": {"Cl109": "H112 1.28", "H112": "Cl109 1.28"}, "bader_charges_e": {"Cl109": -0.29, "H112": 0.29}, "homo_lumo_gap_eV": {"r²SCAN+rVV10": 7.77, "HSE06-D3(BJ)": 8.29}}]}, "structures": {"about": "Positions in Å of the reacting groups and the atoms that hold them, with the vacuum along +z. The slab is periodic in its plane, so two bonded atoms may be printed a cell apart. The minima and saddles are r²SCAN+rVV10's.", "the path's start": "O93 1.22 9.70 17.73; O100 -1.44 9.85 17.42; Al108 -0.29 9.85 18.67; Cl109 -0.28 8.32 20.21; Cl110 -0.14 11.80 19.65; O111 3.04 8.25 19.64; H112 2.08 8.22 19.77; H113 3.39 8.21 20.54", "saddle 1": "O93 1.15 9.66 17.74; O100 -1.42 9.96 17.24; Al108 -0.43 9.69 18.60; Cl109 -2.64 8.30 19.54; Cl110 -0.31 11.49 19.86; O111 0.08 8.46 20.02; H112 -0.85 8.14 20.24; H113 0.39 8.98 20.78", "saddle 2": "O93 1.25 9.58 17.79; O100 -1.41 9.98 17.33; Al108 -0.30 9.84 18.63; Cl109 -3.78 10.85 19.61; Cl110 0.05 11.77 19.63; O111 -0.89 8.67 19.76; H112 -2.73 10.12 19.36; H113 -0.66 8.71 20.69", "the path's end": "O93 1.19 9.69 17.71; O100 -1.46 9.90 17.33; Al108 -0.35 9.71 18.63; Cl109 -1.64 10.05 22.47; Cl110 -0.21 11.65 19.73; O111 -0.48 8.38 19.70; H112 -1.09 10.78 21.54; H113 -0.75 8.46 20.62"}, "notes_on_the_results": {"doubts": ["By intermediate 2, O100–H112 formed too. The equation doesn't show that, and the energies include it.", "At saddle 2 none of the step's own bonds is clearly forming or breaking: each is either well beyond a bond's length or little changed by the unstable mode, in which H112 moves most. So it's either a very loose saddle or that of another motion on the way, such as a group's turning. Values that rest on it are this path's, and a better path may lie lower.", "In the adsorbed complex, from which the barrier counts, the gas is bonded to La75 and not to the reacting site. It binds there by 0.90 eV in r²SCAN+rVV10, so much of that value may be its release, and not the reaction's own barrier."]}, "run_times": ["search for the lowest product with the learned potential PET-MAD and D3(BJ), 2 runs (112 to 113 atoms): 325 to 335 s each on 16 vCPUs (AMD EPYC, Intel Xeon).", "first guesses at the step's saddles with the learned potential PET-MAD and D3(BJ), 2 runs (112 to 113 atoms): 278 to 350 s each on 16 vCPUs (AMD EPYC, Intel Xeon).", "relaxations with a learned potential, and not DFT, 3 runs (110 to 113 atoms): 42 to 80 s each on one shared H100.", "checks of the proposed structures with the learned potential PET-MAD and D3(BJ), 3 runs (112 to 113 atoms): 35 to 2,369 s each on 8 vCPUs (AMD EPYC, Intel Xeon).", "r²SCAN+rVV10 relaxation in our DFT code, with the learned potential PET-MAD choosing the steps, 15 runs (108 to 113 atoms): 56 to 234 s each on 16 vCPUs (AMD EPYC, Intel Xeon).", "r²SCAN+rVV10 single point in our DFT code, with a search for lower electronic states, 21 runs (108 to 113 atoms): 72 to 248 s each on 16 vCPUs (AMD EPYC, Intel Xeon, Intel Xeon 6975P-C).", "r²SCAN+rVV10 relaxation of a molecule in our DFT code, with the learned potential PET-MAD choosing the steps, 3 runs (2 to 4 atoms): 12 to 16 s each on 8 vCPUs (AMD EPYC).", "r²SCAN+rVV10 single point of a molecule in our DFT code, with a search for lower electronic states, 3 runs (2 to 4 atoms): 15 to 19 s each on 8 vCPUs (AMD EPYC, AMD EPYC 9755).", "search for the step's paths with the learned potential PET-MAD and D3(BJ) (113 atoms): 9,611 s on 16 vCPUs (AMD EPYC).", "searches for saddles and their ends with a learned potential, and not DFT, 3 runs (113 atoms): 38 to 884 s each on one shared H100.", "turning groups about their bonds, with no energies: 3 s on 4 vCPUs (Intel Xeon).", "r²SCAN+rVV10 search for saddles and their ends in our DFT code, with the learned potential PET-MAD choosing the steps (113 atoms): 4,814 s on 16 vCPUs (Intel Xeon).", "rev-vdW-DF2 single point of a molecule in our DFT code, with a search for lower electronic states, 2 runs (2 to 3 atoms): 11 to 17 s each on 8 vCPUs (AMD EPYC, AMD EPYC 9755).", "RPBE single point of a molecule in our DFT code, with a search for lower electronic states, 2 runs (2 to 3 atoms): 6 to 7 s each on 8 vCPUs (AMD EPYC, AMD EPYC 9755).", "HSE06-D3(BJ) single point of a molecule in our DFT code, with a search for lower electronic states, 2 runs (2 to 3 atoms): 12 to 16 s each on 8 vCPUs (AMD EPYC, AMD EPYC 9755).", "ωB97M-V single point of a molecule in our DFT code, with a search for lower electronic states, 2 runs (2 to 3 atoms): 34 to 53 s each on 8 vCPUs (AMD EPYC, AMD EPYC 9755).", "rev-vdW-DF2 single point in our DFT code, with a search for lower electronic states (110 atoms): 91 s on 16 vCPUs (Intel Xeon).", "RPBE single point in our DFT code, with a search for lower electronic states (110 atoms): 107 s on 16 vCPUs (Intel Xeon).", "HSE06-D3(BJ) single point in our DFT code, with a search for lower electronic states (110 atoms): 342 s on 16 vCPUs (Intel Xeon 6975P-C).", "ωB97M-V single point in our DFT code, with a search for lower electronic states (110 atoms): 3,181 s on 16 vCPUs (Intel Xeon).", "rev-vdW-DF2 single points on 6 structures in our DFT code, with a search for lower electronic states (113 atoms): 1,476 s on 16 vCPUs (Intel Xeon).", "RPBE single points on 6 structures in our DFT code, with a search for lower electronic states (113 atoms): 329 s on 16 vCPUs (Intel Xeon).", "HSE06-D3(BJ) single points on 6 structures in our DFT code, with a search for lower electronic states (113 atoms): 1,256 s on 16 vCPUs (AMD EPYC).", "ωB97M-V single points on 6 structures in our DFT code, with a search for lower electronic states (113 atoms): 7,045 s on 16 vCPUs (Intel Xeon).", "r²SCAN+rVV10 force constants by finite differences in our DFT code, 7 runs (110 to 113 atoms): 373 to 938 s each on 16 vCPUs (AMD EPYC, AMD EPYC 9755, Intel Xeon).", "r²SCAN+rVV10 force constants by finite differences in our DFT code, 2 runs (2 to 3 atoms): 29 to 35 s each on 8 vCPUs (AMD EPYC, AMD EPYC 9755)."]}